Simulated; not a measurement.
{"formula": "Mg4In5Sn", "space_group": "P4/mmm", "property": "orbital make-up of the electronic states", "method": {"name": "r²SCAN, with Löwdin's projections of the states", "program": "our DFT code", "known_error": "In our tests on 61 crystals, our DFT code and VASP agreed within 0.05 eV on a centre and 1 point on a share nine times in ten, but another choice of orbitals often changes a share by 10 to 60% of itself, and typically moves a centre by 0.1 eV, or by 0.3 for an early metal's d and 0.7 for a metal's p."}, "notes": ["Our DFT code projects the states on free atoms' orbitals, made orthogonal by Löwdin's method, and our own script averages over energy, so counts and shares are approximate.", "A shell's centre is the mean energy of the middle 80% of its filled states, over all its element's atoms, and its marks are the means around their 10% and 90% points. Its count includes its share of the bonds, so a formally empty shell has one too.", "Energies are from the Fermi level, and states are counted down to −17 eV. A shell may have gaps between its marks, so its centre is a mean and needn't be a level. Weight in a distant band can pull a mark far out, and the centre too.", "Densities of states are of both spins, and are converged to about 5%, except beside narrow peaks and in dips. Those at the Fermi level are averaged over about 0.1 eV, so beside a steep edge they take in its tail.", "The rest of the states lies in shells that aren't named, such as most elements' outer s, or in no orbital, as between the atoms. Most metals' empty p shells aren't projected on, so their neighbours' counts and shares take in part of that weight.", "These states are calculated without spin–orbit coupling, which would split In 5p and Sn 5p."], "caution": "The crystal's structure or ground state is in some doubt; see the notes after the results.", "structure": {"cell": {"a": 3.239, "c": 22.449}, "sites": [["Mg", "2g", 0, 0, 0.0971], ["Mg", "2g", 0, 0, 0.2904], ["In", "1c", 0.5, 0.5, 0], ["In", "2h", 0.5, 0.5, 0.1939], ["In", "2h", 0.5, 0.5, 0.388], ["Sn", "1b", 0, 0, 0.5]], "relaxed_in": "r²SCAN", "starting_structure": "a calculated one from the Alexandria database"}, "values": {"filled_shells": {"In 5s": {"electrons_per_atom": 1.4, "centre_eV": -5.25, "lower_mark_eV": -8.4, "upper_mark_eV": -1.3}, "In 5p": {"electrons_per_atom": 2.5, "centre_eV": -3.13, "lower_mark_eV": -7.2, "upper_mark_eV": -0.6}, "Sn 5s": {"electrons_per_atom": 1.7, "centre_eV": -6.35, "lower_mark_eV": -9.9, "upper_mark_eV": -1.4}, "Sn 5p": {"electrons_per_atom": 2.2, "centre_eV": -3.39, "lower_mark_eV": -8.1, "upper_mark_eV": -0.6}}, "states_at_the_fermi_level_per_eV_per_atom": 0.42, "mean_states_per_eV_per_atom_in_ranges_from_the_fermi_level": {"−1.5 to 0 eV": 0.38, "−0.3 to 0 eV": 0.42, "0 to 0.3 eV": 0.44, "0 to 1.5 eV": 0.41}, "shares_at_the_fermi_level_percent": {"In 5p": 49, "In 5s": 14, "Sn 5p": 10, "Sn 5s": 4, "the rest": 23}, "states_at_the_fermi_level_per_eV_per_atom_of_its_element": {"In 5s": 0.12, "In 5p": 0.42, "Sn 5s": 0.16, "Sn 5p": 0.43}}, "ground_state": {"method": "r²SCAN", "program": "our DFT code", "energy_above_hull_meV_per_atom": 70, "magnetic_order": "none"}, "notes_on_the_results": {"notes": ["Within 1.5 eV of the Fermi level the density of states, per eV and atom and averaged over about 0.1 eV, is highest (0.48) at the upper end of that range. Within 1.5 eV of the Fermi level it is lowest (0.33) at −0.75 eV.", "The remaining notes are on the crystal's structure and ground state.", "The crystal's relaxation moved far from the starting structure."]}, "run_times": {"this_property": ["Our DFT code, r²SCAN single point with density of states (10 atoms, 363 k-points, 1,200-point k-mesh for the density of states): 18 s on 16 vCPUs (AMD EPYC)."]}}